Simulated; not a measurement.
{"formula": "Mg4HfZn5", "space_group": "P4/mmm", "property": "relaxed structure and formation energy", "method": {"name": "r²SCAN", "program": "dft", "known_error": "On alloys and other crystals with few anions or none in our tests, it missed measured formation enthalpies by 0.05 eV per atom and volumes by 1.5% on average. Its competing phases and elements may have used any of our builds. Put on one zero, their energies agreed within 0.13 meV per atom in nine of ten, but about one magnetic run in fifty ended in another state."}, "notes": ["A learned potential took the relaxation's first steps, and DFT finished it. No distortion of lower symmetry was looked for, except any that an order of spins or orbitals brings, so the crystal may be unstable against one.", "The values with spin–orbit coupling rest on a further run, with no atom moved. All the others leave it out.", "The hull is built from a list of measured and predicted phases of these elements, in the same method. Most of those were relaxed by a learned potential and then loosely by DFT, which in a few left the potential's cell as it was.", "In our tests the cohesive energies of 22 transition metals missed by 0.4 eV per atom on average, and a compound carries its elements' errors in proportion.", "The states at the Fermi level are averaged over about 0.1 eV.", "A label such as Mg1 counts that element's sites, in the structure's order.", "The formation energy is relative to hcp Mg, hcp Hf and hcp Zn.", "Our list of phases has no other structure of this formula, so none was compared."], "values": {"formation_energy_eV_per_atom": -0.11, "energy_above_hull_meV_per_atom": 58, "cohesive_energy_eV_per_atom": 2.17, "band_gap_eV": 0.0, "states_at_fermi_level_per_eV_per_atom": 0.3, "unenhanced_sommerfeld_coefficient_mJ_per_K2_per_mol_of_atoms": 0.71, "density_g_per_cm3": 5.78, "volume_Å3_per_atom": 17.31, "magnetic_order": "none", "formation_energy_with_spin_orbit_eV_per_atom": -0.109, "band_gap_with_spin_orbit_eV": 0.0, "states_at_fermi_level_with_spin_orbit_per_eV_per_atom": 0.3, "dimensions_of_bonding": 3, "is_polar": false, "nearest_neighbours_Å": {"Mg–Zn": 2.8, "Hf–Zn": 2.86}, "neighbours": {"Mg1": "8 Zn (4 at 2.80 and 4 at 2.82 Å) and 4 Mg at 3.20 Å", "Mg2": "8 Zn at 2.82 Å and 4 Mg at 3.20 Å", "Hf": "8 Zn at 2.86 Å and 4 Hf at 3.20 Å", "Zn1": "8 Mg at 2.82 Å and 4 Zn at 3.20 Å", "Zn2": "4 Mg at 2.80 Å, 4 Hf at 2.86 Å and 4 Zn at 3.20 Å", "Zn3": "8 Mg at 2.82 Å and 4 Zn at 3.20 Å"}, "shortest_distances_of_other_pairs_Å": {"Mg–Hf": 3.4}, "lowest_mixture_of_other_formulas": [{"formula": "MgHfZn4", "space_group": "P6/mmm", "share_of_atoms": 0.6, "formation_energy_eV_per_atom": -0.239, "structure_is_by_analogy": true}, {"formula": "Mg", "share_of_atoms": 0.25}, {"formula": "MgZn2", "space_group": "P6_3/mmc", "share_of_atoms": 0.15, "formation_energy_eV_per_atom": -0.165, "structure_is_from": "the Materials Project"}], "energy_above_that_mixture_meV_per_atom": 58}, "structure": {"cell": {"a": 3.202, "c": 16.885}, "sites": [["Mg", "2g", 0, 0, 0.2015], ["Mg", "2g", 0, 0, 0.4004], ["Hf", "1a", 0, 0, 0], ["Zn", "1d", 0.5, 0.5, 0.5], ["Zn", "2h", 0.5, 0.5, 0.1035], ["Zn", "2h", 0.5, 0.5, 0.3006]], "relaxed_in": "r²SCAN", "before_relaxation": {"source": "a calculated one from the Alexandria database", "space_group": "P4/mmm", "cell": {"a": 3.283, "c": 16.582}, "sites": [["Mg", "2g", 0, 0, 0.2016], ["Mg", "2g", 0, 0, 0.4011], ["Hf", "1a", 0, 0, 0], ["Zn", "1d", 0.5, 0.5, 0.5], ["Zn", "2h", 0.5, 0.5, 0.1033], ["Zn", "2h", 0.5, 0.5, 0.3009]]}}, "notes_on_the_results": {"notes": ["No lower state came from starting with parallel or opposed spins."]}, "run_times": {"relaxation_and_ground_state": ["The learned potential PET-MAD, first guess at the structure, which DFT may not use (10 atoms): 10 s on 4 vCPUs (AMD EPYC).", "r²SCAN single point, 6 runs (10 atoms): from 8 s (50 k-points, spin-polarised) to 22 s (256 k-points, spin-polarised, light settings) on 4 vCPUs (AMD EPYC), summing to 81 s.", "r²SCAN single point, 4 runs (20 atoms, 128 k-points, spin-polarised, light settings): 7 to 13 s each on 16 vCPUs, summing to 40 s.", "r²SCAN relaxation (10 atoms, 256 k-points, 6 steps): 8 s on 16 vCPUs (AMD EPYC).", "r²SCAN single point with band energies (10 atoms, 288 k-points, bands at 145 k-points): 8 s on 16 vCPUs (AMD EPYC).", "r²SCAN single point with density of states (10 atoms, 98 k-points, 784-point k-mesh for the density of states): 16 s on 4 vCPUs (AMD EPYC).", "r²SCAN+SOC single point with density of states (10 atoms, 98 k-points, 784-point k-mesh for the density of states): 22 s on 16 vCPUs (AMD EPYC).", "Together these used 28 vCPU-minutes."]}}